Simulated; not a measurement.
{"formula": "Sr2MnPt4Ga3", "space_group": "P-4m2", "property": "magnetic ground state among collinear orders", "method": {"name": "r²SCAN", "program": "dft", "known_error": "On metals of V to Ni other than oxides and halides in our tests, it told rightly whether a magnet has a net moment or is an antiferromagnet in 82 of 96, made strong magnets' net moments 14% too large on average, and gave moments to 13 of 22 that have no magnetic order. Its competing phases and elements may have used any of our builds. Put on one zero, their energies agreed within 0.13 meV per atom in nine of ten, but about one magnetic run in fifty ended in another state."}, "notes": ["The moments are spins alone, and a site's is that within a sphere whose radius is about 0.4 of its atom's shortest bond.", "The values with spin–orbit coupling rest on a further run, with no atom moved and the spins started along c. All the others leave it out.", "Plain r²SCAN's moments in the antiferromagnetic metals that we tested were about right where the measured ones are large, but 1 to 2 μB too high where those are about 2 μB or less. Plain r²SCAN also gives moments, small or large, to many metals that have no magnetic order."], "caution": "Some of these results are doubtful; see the notes after them.", "values": {"magnetic_order": "antiferromagnetic", "kind_of_order_is_decided_in_this_method": true, "net_moment_μB_per_formula_unit": 0.0, "site_moments_μB": {"Mn": [4.03, -4.03]}, "with_spin_orbit": {"sizes_of_spin_moments_μB": {"Mn": 4.01}}, "without_it_on_the_same_k_points": {"sizes_of_spin_moments_μB": {"Mn": 4.03}}, "list_of_orders": [{"order": "the ground state's order (spins opposed in all of the Mn–Mn pairs at 4.21 Å and all at 11.08 Å)", "energy_meV_per_magnetic_atom": -48}, {"order": "spins opposed in all of the Mn–Mn pairs at 4.21 Å and half at 11.08 Å", "energy_meV_per_magnetic_atom": -34}, {"order": "spins opposed in half of the Mn–Mn pairs at 4.21 Å and none at 11.08 Å", "energy_meV_per_magnetic_atom": -26}, {"order": "spins opposed in half of the Mn–Mn pairs at 4.21 Å and all at 11.08 Å", "energy_meV_per_magnetic_atom": -15.9}, {"order": "parallel spins", "energy_meV_per_magnetic_atom": 0}]}, "structure": {"cell": {"a": 4.25, "c": 10.875}, "sites": [["Sr", "2g", 0, 0.5, 0.2526], ["Mn", "1a", 0, 0, 0], ["Pt", "1c", 0.5, 0.5, 0.5], ["Pt", "1d", 0, 0, 0.5], ["Pt", "2g", 0, 0.5, 0.8643], ["Ga", "1b", 0.5, 0.5, 0], ["Ga", "2g", 0, 0.5, 0.6293]], "relaxed_in": "r²SCAN", "starting_structure": "a calculated one from the Alexandria database"}, "ground_state": {"method": "r²SCAN", "program": "dft", "energy_above_hull_meV_per_atom": 9}, "notes_on_the_results": {"notes": ["By their coarse meshes of k-points, the list's energies can be several meV off.", "Spins are opposed in all of the Mn–Mn pairs at 4.25 Å and in none at 6.01 Å. The spins form alternating (111) layers, 2.9 Å apart.", "This is the lowest state found from seven collinear starts. The list's distances and energies, per Mn, are from rougher runs with fewer k-points, on the structure relaxed from parallel spins. With the two compared states relaxed and with the full k-points, this state lies 58 meV per Mn below parallel spins. The list leaves out further states, from −14.7 up."]}}